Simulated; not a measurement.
{"formula": "Sc2RuAg3", "space_group": "P4/mmm", "property": "electric field gradients and quadrupole couplings", "method": {"name": "r²SCAN", "program": "dft", "known_error": "In our tests on 74 crystals, 83 quadrupole couplings of various elements lay typically 10% from the measured ones, and within 25% four times in five, though small ones can be far off."}, "notes": ["The gradients are for atoms at rest. Vzz is the tensor's principal value of largest size. A coupling is the size of eQVzz/h, for the isotope's tabulated quadrupole moment Q (Stone, IAEA, INDC(NDS)-0833, 2021). A site's number counts its element's sites in the structure's order."], "caution": "Some of these results are doubtful; see the notes after them.", "values": {"sites": {"Sc": {"Vzz_1e21_V_per_m2": 1.18, "asymmetry": 0.0, "Vzz_axis": "along c (towards a neighbouring Sc)", "isotope": "45Sc", "quadrupole_coupling_size_MHz": 6.29, "highest_NQR_line_MHz": 1.35}, "Ru": {"Vzz_1e21_V_per_m2": 4.82, "asymmetry": 0.0, "isotope": "101Ru", "quadrupole_coupling_size_MHz": 53.6, "highest_NQR_line_MHz": 16.1}, "Ag1": {"Vzz_1e21_V_per_m2": 1.15, "asymmetry": 0.0}, "Ag2": {"Vzz_1e21_V_per_m2": -3.96, "asymmetry": 0.0}}}, "structure": {"cell": {"a": 3.286, "c": 9.883}, "sites": [["Sc", "2g", 0, 0, 0.1532], ["Ru", "1c", 0.5, 0.5, 0], ["Ag", "1b", 0, 0, 0.5], ["Ag", "2h", 0.5, 0.5, 0.3366]], "relaxed_in": "r²SCAN", "starting_structure": "a calculated one, made by putting other elements into a structure from the Materials Project or the Crystallography Open Database and relaxing it with the learned potential PET-OMat"}, "ground_state": {"method": "r²SCAN", "program": "dft", "energy_above_hull_meV_per_atom": 12, "magnetic_order": "none"}, "notes_on_the_results": {"notes": ["At Ru, Ag1 and Ag2, a coarser mesh of k-points may change the gradient by up to a quarter, or by 0.04 × 10²¹ V/m² where it is small."]}, "run_times": {"this_property": ["r²SCAN single point with electric field gradients (6 atoms, 3,888 k-points): 14 s on 16 vCPUs (AMD EPYC).", "r²SCAN single point with electric field gradients (6 atoms, 1,800 k-points): 17 s on 4 vCPUs (AMD EPYC).", "Together these used 4.9 vCPU-minutes."]}}